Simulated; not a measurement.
{"formula": "CoPd2", "space_group": "I4/mmm", "property": "magnetic moments under pressure", "method": {"name": "r²SCAN, from cells of slightly less and more volume with the shape and atoms relaxed, at 0 K", "program": "dft", "known_error": "In our tests of r²SCAN on three strongly magnetic metals, the net moment's fall with pressure was within 12% of the measured one in two of them, but three times too small in YFe₂, and in 29 crystals whose d ln m/d ln V was 1 or more, another meta-GGA found no magnetic order in half, and typically differed by a factor of two in the rest."}, "notes": ["The remaining notes are on the crystal's structure and ground state.", "r²SCAN can give a metal moments that are too large, or that the real one lacks, and can choose the wrong order."], "structure": {"cell": {"a": 2.705, "c": 11.303}, "sites": [["Co", "2a", 0, 0, 0], ["Pd", "4e", 0, 0, 0.3421]], "relaxed_in": "r²SCAN", "starting_structure": "a calculated one from the Alexandria database"}, "values": {"log_moment_slope_with_log_volume": -0.01, "hydrostatic_bulk_modulus_GPa": 174}, "ground_state": {"method": "r²SCAN", "program": "dft", "energy_above_hull_meV_per_atom": 0, "magnetic_order": "ferromagnetic"}, "notes_on_the_results": {"notes": ["With 2% less and more volume (steps of 0.02 in ln V), and the shape and atoms relaxed, in the same magnetic order, the pressure changes by +3.72 and −3.26 GPa, which is a bulk modulus of 174 GPa. Each 1% of volume changes a by 0.31% and c by 0.38%.", "The integral of the spin density's size, which is 1.03 μB per atom, changes by −0.06% when squeezed and by −0.09% when stretched, so d ln m/d ln V is −0.01. The net moment changes by −0.003 and +0.001 μB per formula unit."]}, "run_times": {"this_property": ["r²SCAN relaxation in a fixed cell, 5 runs (3 atoms, 5,400 k-points, spin-polarised): from 12 s (1 step) to 19 s (3 steps) on 16 vCPUs (AMD EPYC), summing to 76 s."]}}